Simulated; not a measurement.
{"formula": "CoCrO3", "space_group": "R-3", "property": "Bader charges", "method": {"name": "r²SCAN+U (U = 2.3 eV on Co and 1 eV on Cr), with Bader's analysis of the density", "program": "our DFT code", "known_error": "In our tests on over 100 crystals, our DFT code's and VASP's mean charges of an element differed by 0.01 e in the median, and by about 0.3 e at most, in perchlorates, where our DFT code's match a calculation with all the electrons."}, "notes": ["A Bader charge is not an oxidation state: in a salt it's usually smaller, and in an alloy it also counts how the atoms share the space.", "Our own script averages the atoms' charges, and gives any maximum of the density on a bond between two like atoms of a non-metal or metalloid to those atoms.", "The remaining notes are on the crystal's structure and ground state.", "In our tests on oxides, the gap in r²SCAN with a U missed measured ones by 0.5 eV on average, and was about as often too wide as too narrow.", "r²SCAN+U can choose the wrong magnetic order, or give one to a crystal that really has none."], "values": {"mean_charges_e": {"Co": 1.53, "Cr": 1.87, "O": -1.13}, "mean_basin_volumes_Å3": {"Co": 7.2, "Cr": 7.6, "O": 10.3}}, "structure": {"cell": {"a": 4.857, "c": 13.378}, "sites": [["Co", "6c", 0, 0, 0.1559], ["Cr", "6c", 0, 0, 0.3501], ["O", "18f", 0.007, 0.3087, 0.7523]], "relaxed_in": "r²SCAN+U (U = 2.3 eV on Co and 1 eV on Cr)", "starting_structure": "a calculated one from the Open Quantum Materials Database"}, "ground_state": {"method": "r²SCAN+U", "program": "our DFT code", "energy_above_hull_meV_per_atom": 61, "magnetic_order": "antiferromagnetic"}, "run_times": {"this_property": ["Our DFT code, r²SCAN+U single point with Bader charges (10 atoms, 432 k-points, spin-polarised): 96 s on 4 vCPUs (AMD EPYC)."]}}